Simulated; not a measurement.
{"series": "Permittivity and gap: perovskite CaTiO₃ with 1 M for Ca and 1 Li for Ca in 8 formula units, in the lowest arrangement found, stress-free", "what_changes": "M", "about": "These values are gathered from the members' own records, and the series may have further members that aren't given here. A pair of members is compared in the methods that have both. The methods disagree on it if two put it in opposite orders, each by more than any stated margin, and it's otherwise too close to tell if one is within that margin. Signs are counted likewise. A percentage is null where the mean size is within the margin. Agreement between methods doesn't show that they're right.", "quantities": [{"quantity": "1000 over the mean static permittivity", "methods_and_checks": ["DFT in VASP at 0 K, in small ordered cells, from structures that the learned potential PET-MAD proposed. Each functional has its own relaxations. A ferroelectric cell's permittivity is that of one frozen domain. So a dopant or strain that makes it more polar can lower it here, and yet raise it at room temperature, by bringing the Curie point nearer. No such permittivity has a check against measurements. Of the checks against measurements that bear on such cells, r²SCAN+rVV10 passed 2 and missed 3, as the members' records say. It missed the check of changes with doping and alloying. A doped cell is one arrangement in one shape of cell, either of which can decide the sign of a change. Undoped CaTiO₃'s permittivity in r²SCAN+rVV10 is about 290 to 590 along its axes, against a measured 170 at room temperature (quoted by Železný and others)."], "members": [{"member": "Bi", "note": "By formal charges, its ions' shifts give a polarisation in µC/cm² of 23.1 in r²SCAN+rVV10, 23.8 in PBEsol and 20.3 in the LDA. Its own record lists a doubt.", "r²SCAN+rVV10": 8.0, "PBEsol": 7.6, "LDA": 9.7}, {"member": "La", "note": "By formal charges, its ions' shifts give a polarisation in µC/cm² of 20.1 in r²SCAN+rVV10, 21.3 in PBEsol and 18 in the LDA. Its own record lists a doubt.", "r²SCAN+rVV10": 8.6, "PBEsol": 7.9, "LDA": 9.7}], "agreement": {"margin": 0.3, "all methods": {"on_each_member's_sign": {"agree": 2, "disagree": 0}, "on_each_pair's_order": {"agree": 0, "disagree": 0, "too_close_to_tell": 1}}, "PBEsol against r²SCAN+rVV10": {"on_each_member's_sign": {"agree": 2, "disagree": 0}, "on_each_pair's_order": {"agree": 0, "disagree": 0, "too_close_to_tell": 1}, "mean_difference": -0.55, "mean_absolute_difference_as_percent_of_the_mean_size": 6.6, "mean_absolute_difference_in_changes_between_members_as_percent_of_their_mean_size": 50.0}, "LDA against r²SCAN+rVV10": {"on_each_member's_sign": {"agree": 2, "disagree": 0}, "on_each_pair's_order": {"agree": 0, "disagree": 0, "too_close_to_tell": 1}, "mean_difference": 1.4, "mean_absolute_difference_as_percent_of_the_mean_size": 16.9, "mean_absolute_difference_in_changes_between_members_as_percent_of_their_mean_size": 100.0}}}, {"quantity": "the permittivity between fields of ±1 MV/cm along the most polarisable axis", "methods_and_checks": ["DFT in VASP at 0 K, in small ordered cells, from structures that the learned potential PET-MAD proposed. Each functional has its own relaxations. Of the checks against measurements that bear on such cells, r²SCAN+rVV10 passed none and missed 1, as the members' records say. A doped cell is one arrangement in one shape of cell, either of which can decide the sign of a change."], "members": [{"member": "Bi", "note": "Its own record lists a doubt.", "r²SCAN+rVV10": 147.0, "PBEsol": 151.0, "LDA": 113.0}, {"member": "La", "note": "The field switches it in r²SCAN+rVV10 and PBEsol. Its own record lists a doubt.", "r²SCAN+rVV10": 161.0, "PBEsol": 175.0, "LDA": 130.0}], "agreement": {"margin": 3.9, "all methods": {"on_each_member's_sign": {"agree": 2, "disagree": 0}, "on_each_pair's_order": {"agree": 1, "disagree": 0}}, "PBEsol against r²SCAN+rVV10": {"on_each_member's_sign": {"agree": 2, "disagree": 0}, "on_each_pair's_order": {"agree": 1, "disagree": 0}, "mean_difference": 9.0, "mean_absolute_difference_as_percent_of_the_mean_size": 5.8, "mean_absolute_difference_in_changes_between_members_as_percent_of_their_mean_size": 71.4}, "LDA against r²SCAN+rVV10": {"on_each_member's_sign": {"agree": 2, "disagree": 0}, "on_each_pair's_order": {"agree": 1, "disagree": 0}, "mean_difference": -32.5, "mean_absolute_difference_as_percent_of_the_mean_size": 21.1, "mean_absolute_difference_in_changes_between_members_as_percent_of_their_mean_size": 21.4}}}, {"quantity": "the gap, in eV", "methods_and_checks": ["DFT in VASP at 0 K, in small ordered cells, from structures that the learned potential PET-MAD proposed. Each functional has its own relaxations, but for the hybrids and any G₀W₀, which are on the r²SCAN+rVV10 structures. Of the checks against measurements that bear on such cells, HSE06 passed 1 and missed none, as the members' records say. A doped cell is one arrangement in one shape of cell, either of which can decide the sign of a change."], "members": [{"member": "Bi", "note": "Its own record lists a doubt.", "r²SCAN+rVV10": 2.5, "PBEsol": 2.17, "LDA": 2.07, "HSE06": 3.5, "dielectric-dependent hybrid": 3.48}, {"member": "La", "note": "Its own record lists a doubt.", "r²SCAN+rVV10": 2.9, "PBEsol": 2.53, "LDA": 2.52, "HSE06": 4.08, "dielectric-dependent hybrid": 4.02}], "agreement": {"margin": 0.02, "all methods": {"on_each_member's_sign": {"agree": 2, "disagree": 0}, "on_each_pair's_order": {"agree": 1, "disagree": 0}}, "PBEsol against r²SCAN+rVV10": {"on_each_member's_sign": {"agree": 2, "disagree": 0}, "on_each_pair's_order": {"agree": 1, "disagree": 0}, "mean_difference": -0.35, "mean_absolute_difference_as_percent_of_the_mean_size": 13.0, "mean_absolute_difference_in_changes_between_members_as_percent_of_their_mean_size": 10.0}, "LDA against r²SCAN+rVV10": {"on_each_member's_sign": {"agree": 2, "disagree": 0}, "on_each_pair's_order": {"agree": 1, "disagree": 0}, "mean_difference": -0.405, "mean_absolute_difference_as_percent_of_the_mean_size": 15.0, "mean_absolute_difference_in_changes_between_members_as_percent_of_their_mean_size": 12.5}, "HSE06 against r²SCAN+rVV10": {"on_each_member's_sign": {"agree": 2, "disagree": 0}, "on_each_pair's_order": {"agree": 1, "disagree": 0}, "mean_difference": 1.09, "mean_absolute_difference_as_percent_of_the_mean_size": 40.4, "mean_absolute_difference_in_changes_between_members_as_percent_of_their_mean_size": 45.0}, "dielectric-dependent hybrid against r²SCAN+rVV10": {"on_each_member's_sign": {"agree": 2, "disagree": 0}, "on_each_pair's_order": {"agree": 1, "disagree": 0}, "mean_difference": 1.05, "mean_absolute_difference_as_percent_of_the_mean_size": 38.9, "mean_absolute_difference_in_changes_between_members_as_percent_of_their_mean_size": 35.0}}}]}